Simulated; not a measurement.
{"material": "amorphous SiO₂/largely crystalline HfO₂ with an oxide layer of Ac", "family": "dipole layers between amorphous silica and largely crystalline hafnia", "design": {"dopant": "Ac", "codopant": null, "share": 50}, "added_cations_1e14_per_cm2": {"Ac": 7.26}, "method": "Learned potentials made this structure. NEP89 quenched the two films, and PET-MAD relaxed them, and then, with every mass set to 25 u, melted the middle of the stack at 5000 K, held it at 3200 K for 4.5 ps, cooled it to 1400 K in 9 ps and then to 100 K, and relaxed it. r²SCAN at 500 eV (PAW, Γ point, dipole correction) then relaxed it for up to 12 steps, towards 0.12 eV/Å. Atoms tagged 0 stayed where the potentials put them, and those tagged 2 moved as one body. The undoped stacks' and crystalline oxides' values were calculated beforehand in the DFT code, with the same PAW files. A threshold shift is the vacuum step of a blank, which is the same stack with a layer of HfO₂, less this stack's.", "check_against_measurements": "This method missed its check: for six elements, differences between mean shifts were 0.32 V off, where 0.25 was allowed and predicting no change gives 0.44. That supports a large change's direction, and not its size. The other quantities are unchecked. No measured shift was compared for Ac.", "limits": "There is no silicon channel, gate metal or fixed charge, and the layer was put at the interface by hand. The potentials have no explicit long-range electrostatics. PET-MAD's energies favour large dipoles more than r²SCAN's do, so it probably exaggerates differences between layers. The slab's free faces can set its gap. The melt's height is fixed by an assumed volume for each oxide, which the added thickness mostly repeats.", "note": "This is one small glass. Its step scatters from glass to glass by 0.6 to 1.2 V, depending on the layer, so only the mean of many is a prediction. A state's shares are as the DFT code divides it among the atoms, and another division would give other shares.", "zero_of_the_shifts": "The blank only adds HfO₂ to HfO₂, which should shift nothing, yet its vacuum step lies 0.26 ± 0.05 V from that of the stack with no layer, for an unknown cause. So the zero of these shifts is unsure by about that much, and those from the blank were mostly more negative than the measured ones.", "threshold_shift_of_all_cells_V": {"mean": -0.705, "standard_error": 0.076, "cells": 128, "mean_from_the_stack_with_no_layer": -0.44}, "r2SCAN": {"vacuum_step_hafnia_less_silica_eV": -0.685, "slab_gap_eV": 4.057, "highest_filled_state_shares": {"O": 0.93, "Si": 0.0, "Hf": 0.05, "Ac": 0.02}, "lowest_empty_state_shares": {"O": 0.43, "Si": 0.0, "Hf": 0.57, "Ac": 0.01}, "threshold_shift_V": -0.865, "largest_force_left_eV_per_angstrom": 0.092, "dopants": {"Ac": {"effective_coordination_number": 6.06, "oxygen_bond_angstrom": 2.567, "share_of_its_oxygens_on_Si": 0.6, "share_of_its_oxygens_on_Hf": 0.54}}, "Si_O_Si_bridges": 39, "oxygens_on_one_Si": 18, "O_O_bonds": 0}, "structure_from_the_learned_potentials": {"cell_angstrom": [10.5, 10.5, 30.0], "elements": "O O Si O O O O O O O Si O O O Si Si O O Si Si O O Si Si O O Si O Si Si O Si Si Si Si Si O Si Si O Si O Si O O O O O Si O O O O O O Si O O O O O O O Si O O Si O O O O O Hf O O Hf O O O O O Hf Hf Hf O Hf O O O O Hf O O O Hf O O Hf Hf O O O O O O O Hf O O O Hf Hf Hf O O O O O O O O Hf O O O Hf Hf Hf O Hf O Hf O O Hf O O O O Hf Hf Hf O O O Ac Ac O O Ac Ac O O Ac O Ac Ac O Ac O O O O O", "tags": "01011101001011010000100101111100011100000000010100001111011111011111100021121221221111222221221111221121121221112112212122112112122221121122122111111111111111111111", "positions_angstrom": [[8.918, 8.432, 8.402], [3.267, 3.604, 14.646], [9.775, 1.052, 7.168], [7.981, 10.209, 10.11], [0.194, 9.092, 13.985], [5.635, 0.217, 11.066], [4.837, 8.443, 8.0], [8.229, 8.014, 13.808], [6.283, 1.078, 8.616], [0.777, 1.049, 6.581], [4.695, 7.292, 15.957], [5.702, 6.305, 5.571], [0.997, 1.231, 12.235], [5.106, 6.7, 10.012], [7.134, 6.383, 6.444], [6.028, 1.31, 15.507], [3.78, 4.45, 5.316], [2.109, 9.531, 5.456], [1.842, 8.138, 6.297], [5.511, 2.351, 7.97], [3.326, 0.068, 12.481], [2.535, 3.349, 7.27], [4.111, 5.93, 5.967], [8.574, 3.443, 10.483], [6.579, 3.515, 7.747], [9.19, 9.153, 16.218], [1.041, 2.375, 11.131], [3.8, 5.577, 11.868], [9.54, 8.35, 14.826], [9.376, 9.83, 9.359], [4.159, 5.885, 7.591], [8.142, 3.76, 7.469], [2.794, 3.078, 8.839], [2.695, 5.082, 15.11], [2.335, 5.071, 11.159], [6.997, 6.945, 13.871], [8.94, 2.442, 6.869], [2.239, 0.499, 6.154], [9.228, 8.556, 6.811], [8.087, 7.658, 6.042], [5.133, 6.892, 8.434], [8.111, 5.044, 6.444], [3.501, 2.99, 6.006], [4.367, 2.756, 9.039], [4.866, 2.257, 6.496], [10.052, 2.903, 10.825], [2.849, 6.98, 5.648], [6.138, 6.619, 12.481], [3.508, 9.333, 8.329], [3.264, 0.193, 7.435], [6.653, 6.576, 7.986], [2.259, 8.384, 7.866], [10.482, 9.345, 10.377], [1.271, 6.244, 11.378], [1.791, 3.682, 11.925], [4.249, 9.938, 11.358], [0.204, 7.961, 6.354], [2.594, 4.536, 9.646], [7.374, 2.265, 10.675], [3.158, 6.97, 18.993], [4.284, 8.336, 11.871], [4.461, 1.058, 15.968], [8.663, 4.085, 8.98], [6.826, 0.809, 10.117], [3.447, 9.716, 9.92], [8.18, 4.387, 11.737], [4.814, 6.837, 11.568], [1.863, 2.085, 9.734], [1.861, 5.92, 14.065], [9.102, 10.183, 6.559], [2.8, 1.732, 5.223], [9.939, 0.973, 8.788], [10.364, 7.976, 24.35], [6.256, 4.655, 18.178], [9.006, 7.963, 20.836], [6.864, 2.728, 24.352], [1.679, 5.65, 21.156], [1.617, 4.021, 24.724], [3.364, 1.253, 22.963], [4.94, 8.019, 20.42], [10.362, 9.228, 22.767], [3.364, 2.727, 24.35], [7.632, 3.212, 17.874], [10.239, 9.598, 20.637], [4.133, 5.775, 15.605], [10.368, 6.463, 20.276], [8.614, 1.582, 24.777], [3.364, 6.504, 22.965], [6.865, 6.503, 22.964], [8.612, 9.271, 24.725], [8.614, 5.391, 23.252], [7.488, 9.252, 18.725], [10.365, 6.505, 22.961], [1.613, 1.58, 24.775], [1.793, 1.022, 19.149], [6.832, 1.365, 18.592], [6.435, 2.766, 16.221], [10.136, 3.511, 20.668], [3.364, 7.977, 24.352], [5.114, 1.581, 24.776], [1.405, 0.166, 21.048], [1.193, 8.092, 20.489], [10.363, 1.254, 22.964], [1.565, 2.151, 17.399], [8.447, 2.778, 19.914], [5.115, 6.831, 24.777], [5.13, 6.093, 19.242], [6.863, 9.226, 22.768], [10.363, 3.978, 22.77], [6.152, 1.642, 13.934], [7.001, 8.566, 20.633], [8.516, 0.089, 17.556], [6.865, 7.976, 24.351], [3.671, 1.711, 19.14], [1.864, 4.896, 16.53], [5.11, 4.022, 24.725], [8.61, 4.023, 24.727], [10.104, 7.128, 18.433], [6.864, 1.254, 22.965], [8.874, 4.543, 16.975], [8.616, 6.83, 24.777], [5.114, 0.14, 23.252], [7.001, 6.782, 19.626], [3.719, 4.5, 19.04], [3.364, 3.977, 22.767], [3.53, 3.489, 20.686], [6.861, 1.582, 20.667], [1.613, 0.141, 23.249], [5.305, 2.684, 20.954], [5.114, 5.391, 23.252], [5.113, 9.271, 24.725], [8.612, 0.142, 23.252], [6.864, 3.976, 22.769], [5.406, 7.309, 17.422], [3.035, 7.354, 20.938], [1.612, 9.272, 24.723], [10.268, 10.43, 18.782], [9.062, 5.202, 21.126], [3.364, 9.226, 22.767], [10.364, 2.727, 24.352], [0.216, 3.594, 16.968], [1.613, 5.391, 23.252], [1.613, 6.831, 24.777], [5.782, 10.4, 20.742], [7.523, 5.466, 14.257], [8.016, 6.8, 17.411], [1.371, 8.675, 11.982], [3.531, 8.368, 15.918], [9.968, 6.871, 15.333], [4.925, 10.013, 18.258], [4.072, 3.245, 17.193], [6.917, 0.146, 16.196], [0.097, 4.529, 19.053], [1.604, 7.868, 17.375], [1.554, 2.725, 20.491], [6.212, 3.761, 13.054], [10.158, 5.082, 13.583], [9.218, 1.982, 17.221], [2.154, 1.5, 14.288], [8.502, 0.137, 21.148], [2.54, 9.862, 18.321], [0.311, 3.253, 14.948], [4.618, 5.48, 21.126], [5.951, 7.548, 14.939]]}, "structure_after_r2SCAN": {"cell_angstrom": [10.5, 10.5, 30.0], "elements": "O O Si O O O O O O O Si O O O Si Si O O Si Si O O Si Si O O Si O Si Si O Si Si Si Si Si O Si Si O Si O Si O O O O O Si O O O O O O Si O O O O O O O Si O O Si O O O O O Hf O O Hf O O O O O Hf Hf Hf O Hf O O O O Hf O O O Hf O O Hf Hf O O O O O O O Hf O O O Hf Hf Hf O O O O O O O O Hf O O O Hf Hf Hf O Hf O Hf O O Hf O O O O Hf Hf Hf O O O Ac Ac O O Ac Ac O O Ac O Ac Ac O Ac O O O O O", "tags": "01011101001011010000100101111100011100000000010100001111011111011111100021121221221111222221221111221121121221112112212122112112122221121122122111111111111111111111", "positions_angstrom": [[8.918, 8.432, 8.402], [3.47, 3.437, 14.351], [9.775, 1.052, 7.168], [8.005, 10.172, 10.092], [0.355, 9.218, 13.928], [5.671, 0.132, 11.008], [4.837, 8.443, 8.0], [8.418, 7.986, 13.503], [6.283, 1.078, 8.616], [0.777, 1.049, 6.581], [4.832, 7.163, 15.618], [5.702, 6.305, 5.571], [0.994, 1.126, 12.084], [5.072, 6.65, 9.978], [7.134, 6.383, 6.444], [6.11, 1.094, 15.11], [3.78, 4.45, 5.316], [2.109, 9.531, 5.456], [1.842, 8.138, 6.297], [5.511, 2.351, 7.97], [3.355, -0.035, 12.449], [2.535, 3.349, 7.27], [4.111, 5.93, 5.967], [8.554, 3.437, 10.492], [6.579, 3.515, 7.747], [9.22, 8.987, 15.997], [1.038, 2.338, 11.076], [3.871, 5.488, 11.834], [9.682, 8.331, 14.583], [9.397, 9.825, 9.348], [4.159, 5.885, 7.591], [8.142, 3.76, 7.469], [2.794, 3.078, 8.839], [2.861, 4.904, 14.802], [2.381, 5.022, 11.139], [7.148, 6.964, 13.665], [8.94, 2.442, 6.869], [2.239, 0.499, 6.154], [9.228, 8.556, 6.811], [8.087, 7.658, 6.042], [5.133, 6.892, 8.434], [8.111, 5.044, 6.444], [3.501, 2.99, 6.006], [4.367, 2.756, 9.039], [4.866, 2.257, 6.496], [10.064, 2.968, 10.852], [2.849, 6.98, 5.648], [6.263, 6.558, 12.328], [3.508, 9.333, 8.329], [3.264, 0.193, 7.435], [6.653, 6.576, 7.986], [2.259, 8.384, 7.866], [10.557, 9.31, 10.26], [1.304, 6.19, 11.29], [1.84, 3.614, 11.848], [4.308, 9.864, 11.346], [0.204, 7.961, 6.354], [2.628, 4.534, 9.606], [7.427, 2.214, 10.616], [3.26, 6.728, 18.625], [4.339, 8.257, 11.845], [4.579, 0.82, 15.67], [8.663, 4.085, 8.98], [6.856, 0.778, 10.107], [3.458, 9.666, 9.917], [8.118, 4.374, 11.721], [4.867, 6.759, 11.542], [1.835, 2.072, 9.658], [1.975, 5.779, 13.843], [9.102, 10.183, 6.559], [2.8, 1.732, 5.223], [9.939, 0.973, 8.788], [10.441, 7.705, 23.964], [6.316, 4.419, 17.788], [9.077, 7.728, 20.498], [6.94, 2.457, 23.966], [1.752, 5.372, 20.788], [1.693, 3.75, 24.338], [3.44, 0.982, 22.577], [5.03, 7.755, 20.081], [10.439, 8.956, 22.38], [3.44, 2.456, 23.964], [7.717, 3.034, 17.465], [10.317, 9.349, 20.251], [4.359, 5.649, 15.127], [10.427, 6.229, 19.933], [8.691, 1.311, 24.39], [3.44, 6.233, 22.578], [6.942, 6.232, 22.578], [8.689, 9.0, 24.338], [8.691, 5.12, 22.866], [7.533, 9.054, 18.383], [10.441, 6.234, 22.574], [1.689, 1.309, 24.388], [1.832, 0.76, 18.76], [6.848, 1.198, 18.181], [6.537, 2.617, 15.743], [10.2, 3.26, 20.285], [3.441, 7.706, 23.965], [5.19, 1.31, 24.39], [1.48, -0.103, 20.681], [1.27, 7.83, 20.141], [10.44, 0.983, 22.578], [1.631, 1.897, 16.992], [8.512, 2.548, 19.523], [5.191, 6.56, 24.39], [5.229, 5.841, 18.894], [6.94, 8.955, 22.382], [10.44, 3.707, 22.384], [6.172, 1.441, 13.545], [7.069, 8.311, 20.25], [8.544, -0.065, 17.251], [6.942, 7.705, 23.965], [3.706, 1.472, 18.813], [2.087, 4.714, 16.257], [5.186, 3.75, 24.339], [8.687, 3.752, 24.34], [10.166, 6.892, 18.109], [6.941, 0.983, 22.578], [8.976, 4.359, 16.615], [8.693, 6.559, 24.39], [5.19, -0.131, 22.865], [7.104, 6.529, 19.259], [3.795, 4.252, 18.71], [3.44, 3.706, 22.38], [3.585, 3.199, 20.311], [6.916, 1.34, 20.263], [1.689, -0.13, 22.863], [5.368, 2.425, 20.626], [5.19, 5.12, 22.866], [5.19, 9.0, 24.338], [8.689, -0.129, 22.865], [6.94, 3.705, 22.382], [5.505, 7.074, 17.093], [3.113, 7.085, 20.545], [1.688, 9.0, 24.336], [10.317, 10.281, 18.455], [9.13, 4.94, 20.764], [3.44, 8.954, 22.381], [10.44, 2.456, 23.966], [0.322, 3.417, 16.67], [1.69, 5.12, 22.866], [1.689, 6.56, 24.39], [5.855, 10.161, 20.375], [7.627, 5.542, 14.248], [8.08, 6.637, 16.986], [1.458, 8.658, 11.875], [3.656, 8.217, 15.644], [10.176, 6.854, 15.031], [4.951, 9.764, 17.839], [4.178, 2.99, 16.881], [7.054, -0.013, 15.8], [0.194, 4.288, 18.698], [1.649, 7.556, 16.943], [1.592, 2.457, 20.123], [6.131, 3.743, 13.246], [10.199, 4.999, 13.325], [9.31, 1.805, 16.882], [2.085, 1.278, 14.23], [8.586, -0.091, 20.777], [2.554, 9.618, 17.943], [0.424, 3.156, 14.684], [4.711, 5.218, 20.771], [6.096, 7.644, 14.683]]}, "run_times": ["melt and quench of 2 cells with the learned potential PET-MAD, 64 runs (164 atoms): 2,915 to 5,634 s each on 4 vCPUs (AMD EPYC, Intel Xeon).", "r²SCAN relaxation, 128 runs (164 atoms): 361 to 2,056 s each on 16 vCPUs (AMD EPYC, Intel Xeon).", "HSE06 single point, 4 runs (164 atoms): 862 to 1,192 s each on 16 vCPUs (AMD EPYC)."]}